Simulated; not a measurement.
{"formula": "SnSb2Te4", "space_group": "R-3m", "property": "Seebeck coefficient against doping and temperature", "of": {"carriers": "electrons"}, "method": {"name": "Boltzmann equation at a constant relaxation time, on r²SCAN's bands with spin–orbit coupling and without rVV10", "program": "The DFT code and BoltzTraP2 26.3.1", "known_error": "In our tests on six undoped semimetals at 300 K, it had the wrong sign in four, and missed the measured coefficients by 9 to 177 μV/K. In later tests with the DFT code on ScAs and WSi₂, whose bands overlap by over 1 eV, it had the right signs, and missed their small coefficients by up to 7 μV/K. In our tests on 18 doped crystals with gaps under 1 eV in r²SCAN, it missed 76 measured coefficients by 24 μV/K in the median, and nine in ten by under 100. Our checks add no k-points between the lines that a note describes, so a value can occasionally be off by several times what they show, above all where many bands cross near an edge, as in a supercell."}, "notes": ["The undoped values hang on the gap, and the coefficient above all on the assumption that electrons and holes have the same relaxation time.", "Each mass is that of one parabolic band with as many electrons and the same conductivity or Seebeck coefficient. Those are of the electrons alone, and count the undoped crystal's own among them.", "The values without an axis are for grains of all orientations side by side.", "While one sign of carrier conducts, the coefficient depends on how the relaxation time changes with energy, and not on its length. The second set of values has scattering in proportion to the density of states, which in doped crystals missed measurements by more, nearly always falling short, and sometimes had the wrong sign.", "Doping only moves the Fermi level in the static crystal's bands, which is crude at 10²¹ per cm³. Phonon drag and polarons are left out, and whether the crystal can be so doped or so heated isn't calculated.", "The remaining notes are on the crystal's structure and ground state.", "Without spin–orbit coupling, a narrow gap in r²SCAN+rVV10 of a compound of Sb, Te, Hg or Tl can be too wide as well as too narrow.", "With spin–orbit coupling a gap in r²SCAN+rVV10 is usually too narrow, so it needn't be nearer the real one than the gap without."], "caution": "Some of these results are doubtful; see the notes after them.", "structure": {"cell": {"a": 4.337, "c": 41.917}, "sites": [["Sn", "3a", 0, 0, 0], ["Sb", "6c", 0, 0, 0.4254], ["Te", "6c", 0, 0, 0.1317], ["Te", "6c", 0, 0, 0.2884]], "relaxed_in": "r²SCAN+rVV10", "starting_structure": "a calculated one from the Materials Project"}, "values": {"net_doping_per_cm3": [1e+18, 1e+19, 1e+20, 1e+21], "seebeck_coefficient_microvolt_per_K": {"300 K": [-141, -132, -54, null], "600 K": [76, -86, -132, -111], "900 K": [74, 27, -179, -142]}, "seebeck_coefficient_with_scattering_by_density_of_states_microvolt_per_K": {"300 K": [null, 13, -14, null], "600 K": [10, 9, -6, -10], "900 K": [10, 10, 0, -16]}, "seebeck_coefficient_by_axis_microvolt_per_K": {"a": {"300 K": [-146, -131, -53, null], "600 K": [40, -105, -126, -102], "900 K": [44, -1, -172, -129]}, "c": {"300 K": [null, -153, -71, null], "600 K": [308, 119, -209, -149], "900 K": [216, 173, -234, -190]}}, "conductivity_over_relaxation_time_1e18_per_ohm_m_s": {"300 K": [0.35, 1.7, 8.4, null], "600 K": [1.6, 1.8, 8.1, 72], "900 K": [4.8, 4.7, 8.4, 67]}, "conductivity_over_relaxation_time_by_axis_1e18_per_ohm_m_s": {"a": {"300 K": [0.5, 2.4, 12, null], "600 K": [2.1, 2.5, 11, 87], "900 K": [5.9, 5.9, 11, 80]}, "c": {"300 K": [null, 0.22, 1.4, null], "600 K": [0.63, 0.46, 1.7, 41], "900 K": [2.5, 2.2, 2.8, 41]}}, "undoped_seebeck_coefficient_microvolt_per_K": {"300 K": 25, "600 K": 98, "900 K": 79}, "undoped_seebeck_coefficient_with_scattering_by_density_of_states_microvolt_per_K": {"300 K": 15, "600 K": 10, "900 K": 10}, "undoped_seebeck_coefficient_by_axis_microvolt_per_K": {"a": {"300 K": 9, "600 K": 62, "900 K": 49}, "c": {"300 K": null, "600 K": 320, "900 K": 220}}, "undoped_conductivity_over_relaxation_time_1e18_per_ohm_m_s": {"300 K": 0.25, "600 K": 1.6, "900 K": 4.8}, "undoped_conductivity_over_relaxation_time_by_axis_1e18_per_ohm_m_s": {"a": {"300 K": 0.35, "600 K": 2.1, "900 K": 6.0}, "c": {"300 K": null, "600 K": 0.67, "900 K": 2.5}}, "undoped_carriers_of_each_sign_per_cm3": {"300 K": 4.1e+17, "600 K": 5.6e+18, "900 K": 2.3e+19}, "fermi_level_above_the_conduction_band_bottom_eV": {"300 K": [0.02, 0.1, 0.23, null], "600 K": [0.01, 0.05, 0.21, 0.49], "900 K": [0.03, 0.04, 0.16, 0.45]}, "conductivity_mass_in_electron_masses": {"300 K": [0.11, 0.17, 0.33, null], "600 K": [0.22, 0.24, 0.35, 0.39], "900 K": [0.32, 0.32, 0.37, 0.42]}, "seebeck_mass_in_electron_masses": {"300 K": [0.13, 0.24, 0.39, null], "600 K": [0.31, 0.34, 0.56, 2.0], "900 K": [0.61, 0.62, 0.84, 1.9]}, "highest_power_factor_over_relaxation_time_1e10_W_per_m_K2_s": {"300 K": 32, "600 K": 88, "900 K": 130}, "doping_at_that_power_factor_per_cm3": {"300 K": 9e+20, "600 K": 1e+21, "900 K": 1e+21}, "seebeck_coefficient_at_that_power_factor_microvolt_per_K": {"300 K": -67, "600 K": -111, "900 K": -142}, "with_a_coefficient_of_at_least_100_microvolt_per_K": {"highest_power_factor_over_relaxation_time_1e10_W_per_m_K2_s": {"300 K": 3.6}, "doping_at_that_power_factor_per_cm3": {"300 K": 3e+19}, "seebeck_coefficient_at_that_power_factor_microvolt_per_K": {"300 K": -100}}, "gap_of_these_bands_eV": 0.01}, "ground_state": {"method": "r²SCAN+rVV10", "program": "dft", "energy_above_hull_meV_per_atom": 1, "magnetic_order": "none"}, "notes_on_the_results": {"notes": ["The undoped crystal's own electrons and holes change the coefficient by 10 μV/K or more up to 10¹⁸ per cm³ at 300 K, up to 10¹⁹ at 600 K and up to 10²⁰ at 900 K, and the second set's often at heavier doping and lower temperature too. Those values, of which some even have their sign reversed, hang on the gap, and on giving electrons and holes the same relaxation time. r²SCAN usually makes a gap too narrow. HSE06 gives these bands a gap of 0.12 eV.", "The bands have next to no gap or overlap, against a gap of 0.35 eV without spin–orbit coupling. A narrow gap or an overlap can change much with the method, and these results with it.", "The sums count the calculated bands' states within 1.2 eV of the band edges, with BoltzTraP2's limit on the Fermi function's argument (fd._FD_XMAX) set to 60. For the second set, our script finds the mean squared velocity at each energy in bins of 0.005 meV, on up to eight randomly shifted k-meshes.", "BoltzTraP2 interpolated the bands from 2,982 k-points that symmetry leaves distinct, and misses further points near the edges by about 1 meV. The crystal's lattice planes lie up to 14.0 Å apart, so each k-point near a band edge was put on a line of 16 across the zone, at right angles to those planes. As a check, the sums were repeated with lines of half as many, and with a Fourier series that is smoother from one line to the next, and on a coarser mesh of the interpolated bands, each time with other random shifts. That changes the given tables of Seebeck coefficients and conductivities by 5% or less, with a coefficient's size taken as at least 86 μV/K and at most 500. Any that it changes by over 5%, or doesn't give, is null, as is an axis's coefficient wherever its conductivity is. So is any mass or power factor that rests on one, or itself changes by over 10%, or whose best doping isn't settled.", "A Seebeck coefficient is also null where the Fermi level would lie over 0.5 eV beyond the gap, which wasn't calculated.", "The highest power factor is sought among the dopings of 10¹⁷ to 10²¹ per cm³ that give the coefficient the carriers' own sign, and leave the Fermi level within 0.5 eV of the gap. At 300, 600 and 900 K it is still rising at one of those limits. At 300 K its coefficient is under 100 μV/K in size, so the carriers' own conduction of heat would leave a poor thermoelectric."]}, "run_times": {"this_property": ["r²SCAN single point, 2 runs (7 atoms): 8 s (49 k-points) and 12 s (196 k-points) on 4 vCPUs (Intel Xeon).", "r²SCAN single point with band energies, 2 runs (7 atoms, 98 k-points): 5 s (bands at 54 k-points) and 11 s (bands at 90 k-points) on 16 vCPUs.", "r²SCAN single point with band energies (7 atoms, 98 k-points, bands at 29 k-points): 6 s on 4 vCPUs (Intel Xeon 6975P-C).", "r²SCAN+SOC single point with band energies, 4 runs (7 atoms, 100 k-points): from 12 s (bands at 24 k-points) to 36 s (bands at 158 k-points) on 16 vCPUs (AMD EPYC), summing to 98 s.", "r²SCAN+SOC single point with band energies, 11 runs (7 atoms, 100 k-points): from 2.0 min (bands at 237 k-points) to 7.6 min (bands at 236 k-points) on 4 vCPUs (Intel Xeon), summing to 46 min.", "BoltzTraP2, band interpolation and Boltzmann transport, 4 runs (7 atoms, 8 bands): from 45 s (1,506 irreducible k-points) to 1.9 min (2,982 irreducible k-points) on 4 vCPUs (Intel Xeon), summing to 5.8 min.", "Together these used 4.0 vCPU-hours."]}}